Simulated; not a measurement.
{"formula": "SbPF6", "space_group": "Pm", "property": "effective masses", "method": {"name": "r²SCAN+rVV10 without spin–orbit coupling or phonons, as the bare bands' conductivity masses, averaged over each edge's carriers at 300 K", "program": "The DFT code and BoltzTraP2 26.3.1", "known_error": "We have no test on bands as narrow as its holes', whose masses depend strongly on the functional, and whose real carriers often hop as small polarons, while in our tests the electrons' masses of 12 semiconductors were 8% off HSE06's."}, "notes": ["A carrier's mass is the harmonic mean over directions.", "The distance to the next band is the least at one k-point, among the states within 0.1 eV of the edge.", "Spin–orbit coupling on its heavy atoms can change the masses markedly.", "Values are capped at 50 mₑ. A heavier mass is only rough, and the interpolation's noise can make it far too light.", "Coordinates of k are in the reciprocal axes of the conventional cell.", "The remaining notes are on the crystal's structure and ground state.", "The gap of a halide in r²SCAN+rVV10 is typically 25 to 35% too narrow, by our tests."], "caution": "Some of these results are doubtful; see the notes after them.", "structure": {"cell": {"a": 4.428, "b": 7.92, "c": 4.208, "beta": 118.69}, "sites": [["Sb", "1a", 0, 0, 0], ["P", "1b", 0.4557, 0.5, 0.4587], ["F", "1a", 0.8952, 0, 0.4393], ["F", "1b", 0.794, 0.5, 0.4208], ["F", "2c", 0.2662, 0.3523, 0.1765], ["F", "2c", 0.6457, 0.1684, 0.8151]], "relaxed_in": "r²SCAN+rVV10", "starting_structure": "a calculated one from the Open Quantum Materials Database"}, "values": {"electron_mass_mₑ": 2.5, "electron_masses_by_direction_mₑ": {"at 4° from the normal to the bc plane": 1.4, "along b": 4.0, "at 4° from c": 4.9}, "electron_density_of_states_mass_mₑ": 2.8, "effective_density_of_conduction_states_at_300_K_per_cm3": 1.1e+20, "conduction_bottom_at": "Γ", "distance_to_the_next_conduction_band_eV": 1.2, "hole_mass_mₑ": 3.5, "hole_masses_by_direction_mₑ": {"at 15° from c": 1.4, "at 15° from the normal to the bc plane": 6.2, "along b": "over 50"}, "hole_density_of_states_mass_mₑ": 6.0, "effective_density_of_valence_states_at_300_K_per_cm3": 3.7e+20, "valence_top_at": "zone-boundary point k = (0.5, 0.5, −0.5)", "distance_to_the_next_valence_band_eV": 0.55}, "ground_state": {"method": "r²SCAN+rVV10", "program": "dft", "energy_above_hull_meV_per_atom": 54, "magnetic_order": "none"}, "notes_on_the_results": {"notes": ["Holes, whose edge lies at the zone-boundary point k = (0.5, 0.5, −0.5): 1.44 mₑ at 15° from c, 6.23 at 15° from the normal to the bc plane and 580 along b, with a harmonic mean of 3.50. Their density-of-states mass, with all bands and valleys, is 5.97 mₑ. At the edge's own wavevector, the next band lies 0.63 eV lower. Among the states within 0.1 eV of the edge, that vertical distance falls to about 0.55 eV.", "HSE06 puts the valence top at zone-boundary point k = (0.5, 0, −0.5), so the holes' masses may differ from these.", "With spin–orbit coupling the conduction bottom is at a point near k = (0.12, 0.5, −0.43), so the electrons' masses may differ from these.", "The remaining notes are on the crystal's structure and ground state.", "The crystal's relaxation moved far from the starting structure."]}, "run_times": {"this_property": ["r²SCAN+rVV10 single point with band energies, 5 runs (8 atoms, 81 k-points): from 10 s (bands at 140 k-points) to 12 s (bands at 320 k-points) on 16 vCPUs (AMD EPYC), summing to 55 s.", "BoltzTraP2, band interpolation and Boltzmann transport (8 atoms, 3 bands, 532 irreducible k-points): 6 s on 4 vCPUs (AMD EPYC).", "Together these used 15 vCPU-minutes."]}}